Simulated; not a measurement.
{"formula": "Fe2CoRh", "space_group": "P4/mmm", "property": "relaxed structure and formation energy", "method": {"name": "r²SCAN", "program": "dft", "known_error": "On magnetic metals in our tests, it missed measured formation enthalpies by 0.08 eV per atom and volumes by 2% on average. Its competing phases and elements may have used any of our builds. Put on one zero, their energies agreed within 0.13 meV per atom in nine of ten, but about one magnetic run in fifty ended in another state."}, "notes": ["A learned potential took the relaxation's first steps, and DFT finished it. No distortion of lower symmetry was looked for, except any that an order of spins or orbitals brings, so the crystal may be unstable against one.", "The hull is built from a list of measured and predicted phases of these elements, in the same method. Most of those were relaxed by a learned potential and then loosely by DFT, which in a few left the potential's cell as it was.", "In our tests the cohesive energies of 22 transition metals missed by 0.4 eV per atom on average, and a compound carries its elements' errors in proportion.", "The states at the Fermi level are averaged over about 0.1 eV.", "The formation energy is relative to ferromagnetic bcc Fe, ferromagnetic fcc Co (lower in r²SCAN than its usual form) and fcc Rh.", "Our list of phases has no other structure of this formula, so none was compared.", "r²SCAN puts the magnetic metals Cr, Fe and Co too low in energy beside many of their compounds, so one that has been made can seem unstable, most of all where that element is among its competing phases. In our tests, the formation energies of CoSb, Co₂P, Zr₂Co, HfCo₂, FeGe, FeSi and Cr₃Si lay about 0.1 to 0.2 eV per atom above measured ones, but those of Pt's alloys with Cr or Fe (CrPt₃, FePt, FePt₃ and Fe₃Pt) lay about as far below.", "The calculation leaves out spin–orbit coupling, which is strong on Rh, and can change or remove the moments, and with them the order and any gap.", "r²SCAN can give a metal moments that are too large, or that the real one lacks, and can choose the wrong order."], "values": {"formation_energy_eV_per_atom": -0.216, "energy_above_hull_meV_per_atom": 11, "cohesive_energy_eV_per_atom": 5.09, "band_gap_eV": 0.0, "states_at_fermi_level_per_eV_per_atom": 0.65, "unenhanced_sommerfeld_coefficient_mJ_per_K2_per_mol_of_atoms": 1.53, "density_g_per_cm3": 9.14, "volume_Å3_per_atom": 12.42, "magnetic_order": "ferromagnetic", "kind_of_order_is_decided_in_this_method": true, "net_moment_μB_per_formula_unit": 9.17, "dimensions_of_bonding": 3, "is_polar": false, "nearest_neighbours_Å": {"Fe–Co": 2.48, "Fe–Rh": 2.58}, "neighbours": {"Fe": "4 Co at 2.48 Å, 4 Rh at 2.58 Å and 5 Fe (1 at 2.76 and 4 at 2.91 Å)", "Co": "8 Fe at 2.48 Å, 4 Co at 2.91 Å and 2 Rh at 2.93 Å", "Rh": "8 Fe at 2.58 Å, 4 Rh at 2.91 Å and 2 Co at 2.93 Å"}, "lowest_mixture_of_other_formulas": [{"formula": "FeCo", "space_group": "Pm-3m", "share_of_atoms": 0.5, "formation_energy_eV_per_atom": -0.219, "structure_is_from": "the Materials Project"}, {"formula": "FeRh", "space_group": "Pm-3m", "share_of_atoms": 0.5, "formation_energy_eV_per_atom": -0.235, "structure_is_from": "the Materials Project"}], "energy_above_that_mixture_meV_per_atom": 11}, "structure": {"cell": {"a": 2.911, "c": 5.866}, "sites": [["Fe", "2g", 0, 0, 0.235], ["Co", "1c", 0.5, 0.5, 0], ["Rh", "1d", 0.5, 0.5, 0.5]], "relaxed_in": "r²SCAN", "before_relaxation": {"source": "a calculated one from the Alexandria database", "space_group": "P4/mmm", "cell": {"a": 2.914, "c": 5.911}, "sites": [["Fe", "2g", 0, 0, 0.2319], ["Co", "1c", 0.5, 0.5, 0], ["Rh", "1d", 0.5, 0.5, 0.5]]}}, "run_times": {"relaxation_and_ground_state": ["The learned potential PET-OMat, first guess at the structure, which DFT may not use (4 atoms): 11 s on 4 vCPUs (AMD EPYC).", "r²SCAN single point, 18 runs: from 6 s (4 atoms, 576 k-points, light settings) to 26 s (8 atoms, 288 k-points, spin-polarised, light settings) on 4 vCPUs (AMD EPYC), summing to 4.3 min.", "r²SCAN relaxation (4 atoms, 810 k-points, spin-polarised, 5 steps): 16 s on 4 vCPUs (AMD EPYC).", "r²SCAN relaxation, 3 runs (spin-polarised): from 13 s (8 atoms, 392 k-points, 6 steps) to 22 s (8 atoms, 400 k-points, 7 steps) on 16 vCPUs (AMD EPYC), summing to 50 s.", "r²SCAN single point with band energies (4 atoms, 4,096 k-points, bands at 364 k-points, spin-polarised): 11 s on 16 vCPUs (AMD EPYC).", "Together these used 35 vCPU-minutes."]}}